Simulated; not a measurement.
{"formula": "Ge2ClF4", "space_group": "P1", "property": "refractive index and optical absorption", "method": {"name": "r²SCAN by independent particles, moved to HSE06's gap, without excitons, local fields, phonons or spin–orbit coupling", "program": "dft", "known_error": "In our tests on 54 crystals with direct gaps over 1.2 eV, it missed the refractive index measured below the gap by 3% on average, while Abbe numbers were about a quarter too high, and absorption near the edge was often only half the measured."}, "notes": ["The onsets rest on HSE06's gap, which is too narrow in such halides, and leave out excitons, which lower a real edge and so take back part of that error. In our tests on five, that gap lay from 1.5 eV under the measured edge of absorption to 0.3 above it.", "Coordinates of k are in the reciprocal axes of the conventional cell.", "The remaining notes are on the crystal's structure and ground state.", "The gap of a halide in r²SCAN is typically 25 to 35% too narrow, by our tests."], "values": {"refractive_index_at_long_wavelengths": 1.68, "electronic_permittivity": 2.82, "refractive_index_at_589_nm": 1.71, "refractive_index_at_589_nm_by_polarisation": {"at 52° from b": 1.67, "at 36° from a": 1.72, "at 49° from b": 1.74}, "birefringence_at_long_wavelengths": 0.061, "birefringence_at_589_nm": 0.07, "abbe_number": 29, "onset_of_direct_absorption_at_1_per_μm_eV": 5.16, "onset_above_band_gap_eV": 0.11, "onset_of_direct_absorption_at_10_per_μm_eV": 5.5, "direct_absorption_at_589_nm_per_μm": 0, "efficiency_of_an_ideal_solar_cell_0.5_μm_thick_by_direct_absorption_percent": 0.0}, "structure": {"cell": {"a": 6.626, "b": 6.546, "c": 7.071, "alpha": 73.55, "beta": 88.97, "gamma": 64.3}, "sites": [["Ge", "1a", 0, 0, 0], ["Ge", "1a", 0.1576, 0.9676, 0.5189], ["Ge", "1a", 0.4054, 0.2816, 0.6837], ["Ge", "1a", 0.7202, 0.6762, 0.4247], ["Cl", "1a", 0.6777, 0.3571, 0.9049], ["Cl", "1a", 0.7761, 0.7795, 0.0698], ["F", "1a", 0.0977, 0.274, 0.4738], ["F", "1a", 0.2128, 0.3, 0.8628], ["F", "1a", 0.2225, 0.6502, 0.5656], ["F", "1a", 0.3682, 0.8802, 0.7151], ["F", "1a", 0.3735, 0.9319, 0.3472], ["F", "1a", 0.6234, 0.4769, 0.3888], ["F", "1a", 0.95, 0.9895, 0.6929], ["F", "1a", 0.9539, 0.0382, 0.3205]], "relaxed_in": "r²SCAN", "starting_structure": "a calculated one from the Alexandria database"}, "ground_state": {"method": "r²SCAN", "program": "dft", "energy_above_hull_meV_per_atom": 45, "magnetic_order": "none"}, "notes_on_the_results": {"notes": ["Every transition is moved up by 0.74 eV, which makes the least direct gap 5.15 eV, as in HSE06. The band gap in HSE06 is 5.05 eV, and without phonons nothing is absorbed between the two.", "The transition across r²SCAN's least direct gap, at a point near k = (−0.22, 0.33, 0.47), is weak: its Kane energy 2|p|²/m is 0.37 eV, as a mean over polarisations. The first transition at that point whose mean Kane energy is 1 eV or more lies 0.86 eV higher.", "Some polarisation reaches 1 per μm at 5.15 eV, and at 5.35 eV all of them do, a spread of 0.21 eV. The first polarisation lies at 25° from c and the last at 44° from b, 89° apart.", "Up to 12 eV, the mean ε₂, smoothed by 0.1 eV, has peaks of 4.7 at 6.6 eV and 3.2 at 8.5 eV."]}, "run_times": {"this_property": ["HSE06 single point with band energies (14 atoms, 3×3×3 k-mesh, bands at 8 k-points): 24 s on 16 vCPUs (Intel Xeon).", "r²SCAN single point with independent-particle optics (14 atoms, 80 k-points, 115 bands, k·p interpolation between the k-points): 2.5 min on 4 vCPUs (Intel Xeon).", "r²SCAN single point with independent-particle optics (14 atoms, 80 k-points, 1 k-point for the optics, 28 empty bands): 83 s on 4 vCPUs (Intel Xeon).", "Together these used 22 vCPU-minutes."]}}